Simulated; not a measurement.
{"formula": "N2S3O2", "space_group": "C2/c", "property": "refractive index and optical absorption", "method": {"name": "r²SCAN+rVV10 by independent particles, moved to HSE06's gap, without excitons, local fields, phonons or spin–orbit coupling", "program": "dft", "known_error": "In our tests on three crystals of molecules or rare-gas atoms the refractive index was 6 to 9% too high, partly because their relaxed cells are denser than the measured ones."}, "notes": ["Local fields, which are strong in a molecule or a molecular ion, would lower the index most along its bonds, and can halve the birefringence.", "The onsets rest on HSE06's gap, which is too narrow in such crystals, and leave out excitons, which lower a real edge and so take back much of that error, or reverse it. In our two tests, that gap lay 0.3 and 0.4 eV above the measured edge of absorption.", "Coordinates of k are in the reciprocal axes of the conventional cell."], "caution": "The crystal's structure or ground state is in some doubt; see the notes after the results.", "structure": {"cell": {"a": 16.301, "b": 4.502, "c": 6.375, "beta": 97.16}, "sites": [["N", "8f", 0.0703, 0.1387, 0.1924], ["S", "4e", 0, 0.3746, 0.25], ["S", "8f", 0.1552, 0.2304, 0.1299], ["O", "8f", 0.1721, 0.4493, 0.6215]], "relaxed_in": "r²SCAN+rVV10", "starting_structure": "a measured one from the Crystallography Open Database"}, "values": {"refractive_index_at_long_wavelengths": 2.24, "electronic_permittivity": 5.0, "refractive_index_at_589_nm": 2.75, "refractive_index_at_589_nm_by_polarisation": {"at 24° from c": 1.74, "along b": 1.99, "at 17° from a": 3.96}, "birefringence_at_long_wavelengths": 1.248, "birefringence_at_589_nm": 2.216, "abbe_number": null, "onset_of_direct_absorption_at_1_per_μm_eV": 2.3, "onset_above_band_gap_eV": 0.16, "onset_of_direct_absorption_at_10_per_μm_eV": 2.34, "direct_absorption_at_589_nm_per_μm": 0, "efficiency_of_an_ideal_solar_cell_0.5_μm_thick_by_direct_absorption_percent": 15.1}, "ground_state": {"method": "r²SCAN+rVV10", "program": "dft", "energy_above_hull_meV_per_atom": 309, "magnetic_order": "none"}, "notes_on_the_results": {"notes": ["Every transition is moved up by 0.63 eV, which makes the least direct gap 2.30 eV, as in HSE06. The band gap in HSE06 is 2.14 eV, and without phonons nothing is absorbed between the two.", "The transition across r²SCAN+rVV10's least direct gap, at the zone-boundary point k = (1, 0, 0), is allowed: its Kane energy 2|p|²/m is 1.45 eV, as a mean over polarisations.", "Some polarisation reaches 1 per μm at 2.30 eV, and at 2.62 eV all of them do, a spread of 0.32 eV. The first polarisation lies at 19° from a and the last along b, 90° apart.", "Up to 9 eV, the mean ε₂, smoothed by 0.1 eV, has peaks of 8.6 at 3.1 eV, 1.5 at 5.5 eV, 5.3 at 7.3 eV and 3.0 at 8.4 eV.", "The mean index rises by 0.6326 from 656 to 486 nm, for an Abbe number of 2.8, which doesn't count, since the crystal absorbs at or near those wavelengths.", "Sunlight (AM1.5G) offers 11.8 mA/cm² above the band gap of 2.14 eV, of which a film 500 nm thick on a mirror, with no reflection at its front, absorbs 9.0 by direct transitions. With only the radiative loss of a perfect absorber with that gap, a film's efficiency would be 15.1%.", "The remaining notes are on the crystal's structure and ground state.", "Learned potentials relaxed some other structures of this formula and put them higher, and DFT didn't calculate them, so one may still be lower.", "In our tests on crystals of molecules, so narrow a gap in r²SCAN+rVV10 was typically 25 to 40% narrower than HSE06's, which may itself be too narrow."]}, "run_times": {"this_property": ["HSE06 single point with band energies (14 atoms, 48 k-points, bands at 4 k-points): 34 s on 16 vCPUs (Intel Xeon).", "r²SCAN+rVV10 single point with independent-particle optics (14 atoms, 72 k-points, 88 bands, k·p interpolation between the k-points): 55 s on 4 vCPUs (Intel Xeon).", "r²SCAN+rVV10 single point with independent-particle optics (14 atoms, 72 k-points, 1 k-point for the optics, 22 empty bands): 38 s on 4 vCPUs (Intel Xeon).", "Together these used 15 vCPU-minutes."]}}